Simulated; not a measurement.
{"formula": "La3Au4Al2", "space_group": "C2/m", "property": "relaxed structure and formation energy", "method": {"name": "r²SCAN", "program": "our DFT code", "known_error": "On alloys and other crystals with few anions or none in our tests, it missed measured formation enthalpies by 0.05 eV per atom and volumes by 1.5% on average. Its competing phases and elements may have used any of our builds. Put on one zero, their energies agreed within 0.13 meV per atom in nine of ten, but about one magnetic run in fifty ended in another state."}, "notes": ["A learned potential took the relaxation's first steps, and DFT finished it. No distortion of lower symmetry was looked for, except any that an order of spins or orbitals brings, so the crystal may be unstable against one.", "The values with spin–orbit coupling rest on a further run, with no atom moved. All the others leave it out. In our tests on six compounds, our DFT code and VASP differed by 0.01 eV per atom on average in the coupling's effect on the formation energy.", "The hull is built from a list of measured and predicted phases of these elements, in the same method. Most of those were relaxed by a learned potential and then loosely by DFT, which in a few left the potential's cell as it was.", "In our tests the cohesive energies of 22 transition metals missed by 0.4 eV per atom on average, and a compound carries its elements' errors in proportion.", "The states at the Fermi level are averaged over about 0.1 eV.", "A label such as La1 counts that element's sites, in the structure's order.", "The formation energy is relative to double hcp La, fcc Au and fcc Al.", "Our list of phases has no other structure of this formula, so none was compared."], "values": {"formation_energy_eV_per_atom": -0.857, "energy_above_hull_meV_per_atom": 4, "cohesive_energy_eV_per_atom": 4.49, "band_gap_eV": 0.0, "states_at_fermi_level_per_eV_per_atom": 0.71, "unenhanced_sommerfeld_coefficient_mJ_per_K2_per_mol_of_atoms": 1.67, "density_g_per_cm3": 9.76, "volume_Å3_per_atom": 23.79, "magnetic_order": "none", "formation_energy_with_spin_orbit_eV_per_atom": -0.887, "band_gap_with_spin_orbit_eV": 0.0, "states_at_fermi_level_with_spin_orbit_per_eV_per_atom": 0.74, "dimensions_of_bonding": 3, "is_polar": false, "nearest_neighbours_Å": {"Au–Al": 2.6, "La–Au": 3.13}, "neighbours": {"La1": "8 Au (4 at 3.23, 2 at 3.37 and 2 at 3.56 Å), 4 Al at 3.65 Å and 2 La at 3.98 Å", "La2": "8 Au at 3.13 to 3.54 Å, 4 Al (1 at 3.30, 2 at 3.32 and 1 at 3.33 Å) and 2 La at 3.54 and 3.98 Å", "Au1": "3 Al (2 at 2.60 and 1 at 2.77 Å), 1 Au at 3.16 Å and 6 La at 3.28 to 3.54 Å", "Au2": "1 Al at 2.62 Å, 2 Au at 2.91 Å and 6 La at 3.13 to 3.56 Å", "Al": "4 Au (2 at 2.60, 1 at 2.62 and 1 at 2.77 Å), 6 La at 3.30 to 3.65 Å and 2 Al at 3.61 Å"}, "lowest_mixture_of_other_formulas": [{"formula": "LaAu2Al2", "space_group": "P4/nmm", "share_of_atoms": 0.556, "formation_energy_eV_per_atom": -0.83, "structure_is_by_analogy": true}, {"formula": "LaAu", "space_group": "Cmcm", "share_of_atoms": 0.444, "formation_energy_eV_per_atom": -0.9, "structure_is_from": "the Materials Project"}], "energy_above_that_mixture_meV_per_atom": 4}, "structure": {"cell": {"a": 11.395, "b": 4.599, "c": 8.908, "beta": 113.46}, "sites": [["La", "2a", 0, 0, 0], ["La", "4i", 0.366, 0, 0.3107], ["Au", "4i", 0.095, 0, 0.4101], ["Au", "4i", 0.2851, 0, 0.9268], ["Al", "4i", 0.3348, 0, 0.6635]], "relaxed_in": "r²SCAN", "before_relaxation": {"source": "a calculated one from the Open Quantum Materials Database", "space_group": "C2/m", "cell": {"a": 11.317, "b": 4.645, "c": 8.949, "beta": 113.59}, "sites": [["La", "2a", 0, 0, 0], ["La", "4i", 0.3639, 0, 0.311], ["Au", "4i", 0.093, 0, 0.4087], ["Au", "4i", 0.2846, 0, 0.9271], ["Al", "4i", 0.337, 0, 0.6661]]}}, "notes_on_the_results": {"notes": ["The relaxed crystal is itself among the listed phases, one from OQMD.", "No lower state came from starting with parallel or opposed spins."]}, "run_times": {"relaxation_and_ground_state": ["The learned potential PET-MAD, first guess at the structure, which DFT may not use (9 atoms): 13 s on 4 vCPUs (AMD EPYC).", "Our DFT code, r²SCAN single point, 3 runs (9 atoms): from 14 s (180 k-points, light settings) to 15 s (192 k-points, light settings) on 4 vCPUs (AMD EPYC), summing to 44 s.", "Our DFT code, r²SCAN single point, 9 runs: from 7 s (9 atoms, 180 k-points, spin-polarised, light settings) to 28 s (18 atoms, 96 k-points, spin-polarised, light settings) on 16 vCPUs (AMD EPYC), summing to 2.2 min.", "Our DFT code, r²SCAN relaxation (9 atoms, 192 k-points, 5 steps): 14 s on 16 vCPUs (AMD EPYC).", "Our DFT code, r²SCAN single point with band energies (9 atoms, 240 k-points, bands at 298 k-points): 19 s on 16 vCPUs (AMD EPYC).", "Our DFT code, r²SCAN single point with density of states (9 atoms, 100 k-points, 800-point k-mesh for the density of states): 10 s on 16 vCPUs (AMD EPYC).", "Our DFT code, r²SCAN+SOC single point with density of states (9 atoms, 100 k-points, 800-point k-mesh for the density of states): 35 s on 16 vCPUs (AMD EPYC).", "Together these used 60 vCPU-minutes."]}}